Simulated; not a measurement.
{"material": "amorphous SiO₂/largely crystalline HfO₂ with an oxide layer of V", "family": "dipole layers between amorphous silica and largely crystalline hafnia", "design": {"dopant": "V", "codopant": null, "share": 50}, "added_cations_1e14_per_cm2": {"V": 7.26}, "method": "Learned potentials made this structure. NEP89 quenched the two films, and PET-MAD relaxed them, and then, with every mass set to 25 u, melted the middle of the stack at 5000 K, held it at 3200 K for 4.5 ps, cooled it to 1400 K in 9 ps and then to 100 K, and relaxed it. r²SCAN at 500 eV (PAW, Γ point, dipole correction) then relaxed it for up to 12 steps, towards 0.12 eV/Å. Atoms tagged 0 stayed where the potentials put them, and those tagged 2 moved as one body. The undoped stacks' and crystalline oxides' values were calculated beforehand in the DFT code, with the same PAW files. A threshold shift is the vacuum step of a blank, which is the same stack with a layer of HfO₂, less this stack's.", "check_against_measurements": "This method missed its check: for six elements, differences between mean shifts were 0.32 V off, where 0.25 was allowed and predicting no change gives 0.44. That supports a large change's direction, and not its size. The other quantities are unchecked. No measured shift was compared for V.", "limits": "There is no silicon channel, gate metal or fixed charge, and the layer was put at the interface by hand. The potentials have no explicit long-range electrostatics. PET-MAD's energies favour large dipoles more than r²SCAN's do, so it probably exaggerates differences between layers. The slab's free faces can set its gap. The melt's height is fixed by an assumed volume for each oxide, which the added thickness mostly repeats.", "note": "This is one small glass. Its step scatters from glass to glass by 0.6 to 1.2 V, depending on the layer, so only the mean of many is a prediction. A state's shares are as the DFT code divides it among the atoms, and another division would give other shares.", "zero_of_the_shifts": "The blank only adds HfO₂ to HfO₂, which should shift nothing, yet its vacuum step lies 0.26 ± 0.05 V from that of the stack with no layer, for an unknown cause. So the zero of these shifts is unsure by about that much, and those from the blank were mostly more negative than the measured ones.", "threshold_shift_of_all_cells_V": {"mean": -0.254, "standard_error": 0.067, "cells": 125, "mean_from_the_stack_with_no_layer": 0.003}, "r2SCAN": {"vacuum_step_hafnia_less_silica_eV": -1.473, "slab_gap_eV": 1.598, "highest_filled_state_shares": {"O": 0.95, "Si": 0.0, "Hf": 0.05, "V": 0.0}, "lowest_empty_state_shares": {"O": 0.24, "Si": 0.0, "Hf": 0.04, "V": 0.71}, "threshold_shift_V": 0.706, "largest_force_left_eV_per_angstrom": 0.118, "dopants": {"V": {"effective_coordination_number": 3.9, "oxygen_bond_angstrom": 1.726, "share_of_its_oxygens_on_Si": 0.24, "share_of_its_oxygens_on_Hf": 0.64}}, "Si_O_Si_bridges": 43, "oxygens_on_one_Si": 10, "O_O_bonds": 0}, "structure_from_the_learned_potentials": {"cell_angstrom": [10.5, 10.5, 30.0], "elements": "O Si Si O O Si Si O O Si O O O O O O Si Si O O O O O Si O O O O O Si O O Si Si Si O O O O O Si O Si O O Si O Si O O O O O O Si Si Si O Si O Si O O O O O Si Si Si O O O O O Hf O O O O O Hf O Hf O Hf O O O O Hf O O O O O Hf O Hf Hf O Hf O O Hf Hf O O O O Hf O O Hf O O Hf Hf O Hf Hf O Hf Hf O O O Hf O O O O Hf O Hf O O Hf Hf O O O O O O O O V O O O O O O O O O O O V O O O O V O V V V O O V V", "tags": "1000100101101101111100110000111110100111001011001001100111001011001001112222122121212212112222211222212112121122122112121111112121122112221111111111111111111111111111111111", "positions_angstrom": [[0.418, 4.768, 9.444], [0.858, 0.258, 6.582], [0.683, 7.931, 6.234], [0.767, 7.976, 7.864], [0.674, 5.183, 13.088], [5.648, 7.048, 6.488], [1.409, 3.101, 6.647], [3.308, 8.58, 14.723], [6.904, 7.275, 5.436], [2.888, 2.629, 12.016], [1.885, 8.794, 10.12], [8.52, 2.298, 8.109], [4.121, 2.067, 11.162], [5.946, 0.201, 11.64], [2.857, 6.079, 7.954], [4.102, 10.19, 9.928], [2.312, 8.852, 13.454], [5.024, 0.924, 10.518], [6.174, 8.085, 11.829], [4.036, 7.451, 9.923], [10.346, 3.455, 6.389], [1.143, 9.414, 5.7], [3.399, 3.758, 13.048], [9.297, 0.246, 10.852], [4.306, 6.373, 5.832], [8.108, 4.556, 6.888], [7.948, 8.412, 7.521], [8.141, 2.042, 5.636], [8.332, 9.65, 11.584], [7.412, 2.38, 9.316], [7.218, 1.682, 16.058], [2.093, 6.269, 10.935], [6.085, 6.88, 12.88], [8.178, 8.204, 5.9], [6.801, 9.408, 11.171], [1.36, 10.481, 8.105], [1.685, 6.778, 5.706], [1.672, 2.997, 10.99], [6.635, 9.288, 9.552], [0.887, 4.752, 16.643], [8.206, 0.493, 6.19], [6.148, 6.028, 7.637], [0.94, 6.422, 12.078], [6.993, 0.261, 7.285], [1.305, 7.667, 13.035], [3.428, 8.856, 10.571], [1.627, 2.932, 8.234], [8.802, 3.104, 6.713], [10.081, 9.84, 9.74], [5.395, 8.51, 7.218], [6.852, 3.969, 9.139], [8.991, 4.287, 11.124], [4.93, 5.79, 12.554], [9.749, 0.4, 6.704], [2.838, 5.842, 6.36], [1.734, 3.796, 9.591], [9.628, 5.452, 10.167], [5.798, 7.423, 14.392], [6.639, 9.308, 7.953], [1.596, 1.596, 6.014], [4.492, 4.728, 13.737], [2.412, 4.269, 6.074], [3.341, 9.046, 12.189], [5.972, 1.607, 9.388], [9.667, 7.594, 5.71], [8.064, 9.692, 5.195], [3.083, 6.136, 9.613], [0.899, 9.18, 8.955], [7.376, 5.182, 8.205], [8.512, 5.96, 9.099], [10.108, 6.662, 11.137], [3.224, 4.506, 9.702], [4.562, 6.485, 22.994], [4.232, 8.234, 24.805], [3.083, 9.985, 24.379], [7.041, 4.735, 24.758], [6.653, 3.47, 12.04], [9.485, 8.238, 24.802], [7.083, 9.988, 22.799], [6.144, 6.572, 19.411], [0.42, 1.235, 23.272], [10.258, 0.885, 12.031], [5.676, 4.734, 23.28], [3.244, 9.288, 18.345], [3.086, 2.984, 24.376], [1.788, 4.74, 24.755], [5.725, 1.092, 21.235], [7.089, 6.479, 22.797], [7.485, 6.056, 12.771], [7.247, 9.901, 20.693], [4.559, 2.985, 22.986], [4.558, 9.987, 22.994], [9.811, 6.488, 22.989], [1.787, 1.235, 24.745], [9.484, 4.74, 24.805], [9.819, 1.326, 19.459], [1.087, 5.942, 18.871], [8.339, 6.485, 24.382], [5.674, 1.237, 23.283], [9.482, 1.231, 24.8], [8.338, 2.986, 24.387], [5.726, 4.029, 14.516], [1.834, 2.989, 22.792], [9.98, 4.578, 18.261], [10.32, 4.586, 14.807], [7.09, 2.985, 22.8], [1.857, 0.566, 16.859], [9.81, 2.989, 22.996], [3.27, 4.469, 20.436], [4.91, 4.824, 19.022], [9.804, 9.985, 22.984], [7.043, 8.234, 24.75], [9.344, 7.73, 16.434], [1.834, 9.982, 22.792], [1.838, 6.484, 22.792], [1.789, 3.073, 20.655], [4.561, 8.17, 19.421], [4.228, 1.239, 24.804], [7.073, 3.657, 15.944], [3.086, 6.484, 24.38], [3.45, 4.344, 17.595], [10.052, 8.294, 19.409], [2.151, 6.327, 20.675], [0.679, 3.013, 18.947], [0.749, 4.721, 21.195], [8.794, 9.881, 19.394], [0.425, 4.739, 23.278], [8.173, 9.325, 16.299], [1.791, 8.237, 24.749], [5.932, 4.713, 21.077], [0.58, 7.784, 20.956], [8.338, 9.984, 24.381], [7.04, 1.239, 24.76], [7.38, 3.236, 20.661], [5.751, 2.738, 19.315], [4.231, 4.731, 24.799], [0.424, 8.238, 23.274], [5.672, 8.236, 23.28], [9.669, 6.486, 15.038], [8.156, 1.329, 20.762], [8.297, 7.871, 20.666], [5.686, 10.165, 19.221], [0.459, 1.535, 21.12], [3.332, 7.934, 20.864], [3.832, 5.688, 14.881], [9.521, 1.065, 17.376], [4.321, 7.33, 15.448], [2.252, 1.413, 12.873], [1.286, 9.992, 14.02], [2.571, 6.891, 16.548], [9.174, 6.743, 18.166], [0.487, 2.578, 14.332], [8.35, 1.499, 10.376], [8.493, 3.866, 14.094], [3.585, 6.431, 18.901], [0.415, 8.531, 17.362], [8.32, 5.232, 20.612], [8.957, 4.228, 16.56], [8.573, 0.544, 16.086], [3.349, 1.562, 19.952], [6.187, 4.481, 17.482], [4.99, 7.678, 16.896], [0.75, 10.18, 19.238], [7.878, 4.359, 12.489], [9.46, 0.593, 14.694], [2.292, 5.585, 17.484], [0.644, 1.096, 13.528], [4.95, 1.242, 19.739], [5.906, 8.359, 21.141], [8.705, 3.196, 19.159], [1.708, 9.815, 17.811], [7.223, 6.495, 20.824]]}, "structure_after_r2SCAN": {"cell_angstrom": [10.5, 10.5, 30.0], "elements": "O Si Si O O Si Si O O Si O O O O O O Si Si O O O O O Si O O O O O Si O O Si Si Si O O O O O Si O Si O O Si O Si O O O O O O Si Si Si O Si O Si O O O O O Si Si Si O O O O O Hf O O O O O Hf O Hf O Hf O O O O Hf O O O O O Hf O Hf Hf O Hf O O Hf Hf O O O O Hf O O Hf O O Hf Hf O Hf Hf O Hf Hf O O O Hf O O O O Hf O Hf O O Hf Hf O O O O O O O O V O O O O O O O O O O O V O O O O V O V V V O O V V", "tags": "1000100101101101111100110000111110100111001011001001100111001011001001112222122121212212112222211222212112121122122112121111112121122112221111111111111111111111111111111111", "positions_angstrom": [[0.455, 4.786, 9.424], [0.858, 0.258, 6.582], [0.683, 7.931, 6.234], [0.767, 7.976, 7.864], [0.769, 4.93, 12.946], [5.648, 7.048, 6.488], [1.409, 3.101, 6.647], [3.411, 8.404, 14.654], [6.904, 7.275, 5.436], [2.85, 2.453, 11.9], [1.886, 8.796, 10.12], [8.52, 2.298, 8.109], [4.085, 1.969, 11.021], [5.923, 0.123, 11.616], [2.857, 6.079, 7.954], [4.135, 10.099, 9.865], [2.393, 8.651, 13.394], [5.043, 0.842, 10.449], [6.212, 7.981, 11.761], [4.061, 7.389, 9.879], [10.346, 3.455, 6.389], [1.143, 9.414, 5.7], [3.371, 3.579, 12.922], [9.268, 0.162, 10.776], [4.306, 6.373, 5.832], [8.108, 4.556, 6.888], [7.948, 8.412, 7.521], [8.141, 2.042, 5.636], [8.332, 9.594, 11.583], [7.405, 2.369, 9.316], [7.141, 1.293, 15.634], [2.109, 6.257, 10.891], [6.096, 6.685, 12.684], [8.178, 8.204, 5.9], [6.808, 9.344, 11.159], [1.36, 10.481, 8.105], [1.685, 6.778, 5.706], [1.631, 2.888, 10.922], [6.655, 9.269, 9.545], [0.814, 4.437, 16.338], [8.206, 0.493, 6.19], [6.148, 6.028, 7.637], [0.983, 6.262, 12.056], [6.993, 0.261, 7.285], [1.408, 7.417, 13.094], [3.445, 8.782, 10.511], [1.627, 2.932, 8.234], [8.802, 3.104, 6.713], [10.026, 9.744, 9.671], [5.395, 8.51, 7.218], [6.852, 3.969, 9.139], [9.02, 4.145, 10.987], [4.9, 5.645, 12.312], [9.749, 0.4, 6.704], [2.838, 5.842, 6.36], [1.735, 3.773, 9.582], [9.641, 5.41, 10.142], [5.843, 7.145, 14.235], [6.639, 9.308, 7.953], [1.596, 1.596, 6.014], [4.524, 4.538, 13.477], [2.412, 4.269, 6.074], [3.396, 8.89, 12.135], [5.984, 1.56, 9.345], [9.667, 7.594, 5.71], [8.064, 9.692, 5.195], [3.096, 6.089, 9.587], [0.899, 9.18, 8.955], [7.376, 5.182, 8.205], [8.519, 5.952, 9.104], [10.111, 6.552, 11.194], [3.228, 4.464, 9.704], [4.446, 5.959, 22.545], [4.116, 7.708, 24.356], [2.967, 9.459, 23.93], [6.925, 4.209, 24.309], [6.661, 3.158, 11.693], [9.369, 7.712, 24.353], [6.967, 9.462, 22.35], [6.068, 6.076, 18.988], [0.304, 0.709, 22.823], [10.331, 0.777, 11.864], [5.56, 4.208, 22.831], [3.155, 8.857, 17.946], [2.97, 2.458, 23.927], [1.672, 4.214, 24.306], [5.583, 0.59, 20.777], [6.973, 5.953, 22.348], [7.448, 5.802, 12.511], [7.155, 9.397, 20.252], [4.443, 2.459, 22.537], [4.442, 9.461, 22.545], [9.694, 5.962, 22.54], [1.671, 0.709, 24.296], [9.368, 4.214, 24.356], [9.716, 0.832, 19.039], [0.998, 5.599, 18.502], [8.223, 5.959, 23.933], [5.558, 0.711, 22.834], [9.366, 0.705, 24.351], [8.222, 2.46, 23.938], [5.819, 3.827, 14.121], [1.718, 2.463, 22.343], [9.918, 4.153, 17.971], [10.292, 4.248, 14.549], [6.974, 2.459, 22.352], [1.758, 0.187, 16.53], [9.694, 2.463, 22.548], [3.166, 3.965, 20.01], [4.829, 4.343, 18.612], [9.688, 9.459, 22.535], [6.927, 7.708, 24.302], [9.181, 7.338, 16.073], [1.718, 9.456, 22.342], [1.722, 5.958, 22.343], [1.699, 2.565, 20.214], [4.47, 7.714, 19.01], [4.112, 0.713, 24.355], [7.073, 3.266, 15.579], [2.97, 5.958, 23.931], [3.366, 3.952, 17.153], [10.007, 7.809, 19.003], [2.084, 5.848, 20.28], [0.609, 2.539, 18.506], [0.621, 4.198, 20.725], [8.71, 9.37, 18.968], [0.309, 4.213, 22.828], [8.045, 8.955, 15.832], [1.675, 7.711, 24.3], [5.841, 4.199, 20.632], [0.475, 7.297, 20.575], [8.221, 9.458, 23.932], [6.924, 0.713, 24.31], [7.277, 2.716, 20.222], [5.674, 2.232, 18.862], [4.114, 4.205, 24.35], [0.308, 7.712, 22.825], [5.556, 7.71, 22.831], [9.499, 6.104, 14.691], [8.044, 0.815, 20.327], [8.214, 7.38, 20.279], [5.626, 9.673, 18.76], [0.367, 1.025, 20.674], [3.218, 7.478, 20.445], [3.91, 5.449, 14.679], [9.415, 0.6, 16.978], [4.365, 7.06, 15.273], [2.286, 1.197, 12.737], [1.334, 9.775, 13.9], [2.558, 6.579, 16.241], [9.064, 6.322, 17.788], [0.498, 2.286, 14.231], [8.343, 1.42, 10.331], [8.492, 3.499, 13.782], [3.504, 5.947, 18.537], [0.314, 8.1, 16.905], [8.229, 4.733, 20.158], [8.91, 3.817, 16.269], [8.484, 0.15, 15.658], [3.257, 1.06, 19.441], [6.124, 4.02, 17.106], [5.007, 7.27, 16.767], [0.668, 9.682, 18.828], [7.817, 4.093, 12.257], [9.44, 0.258, 14.31], [2.251, 5.238, 17.13], [0.67, 0.844, 13.38], [4.859, 0.739, 19.254], [5.817, 7.854, 20.695], [8.641, 2.702, 18.776], [1.622, 9.368, 17.392], [7.148, 6.006, 20.384]]}, "run_times": ["melt and quench of 2 cells with the learned potential PET-MAD, 64 runs (172 atoms): 2,081 to 5,936 s each on 4 vCPUs (AMD EPYC, Intel Xeon).", "r²SCAN relaxation, 128 runs (172 atoms): 104 to 733 s each on 16 vCPUs (AMD EPYC, Intel Xeon).", "HSE06 single point, 4 runs (172 atoms): 557 to 805 s each on 16 vCPUs (AMD EPYC)."]}